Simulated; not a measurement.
{"film": "amorphous In–Ga–Zn oxide (In:Ga:Zn = 5:1:3)", "defect": "one added H", "method": "Plane-wave PAW DFT in VASP 6.6.1, with the potentials In_d, Ga_d_GW, Zn, O and H, at 450 eV, in a periodic amorphous cell of about 72 metal atoms, made self-consistent at the one k-point (¼, ¼, ¼). Each run begins with a rough one in PBEsol, which in a charged cell gives a BRMIX warning, as it starts from neutral atoms. Every run is a single point at a structure that r²SCAN relaxed in our DFT code, in a cell that a learned potential had quenched. A defect's structure is a minimum from a search about one site. It needn't be the lowest there, nor its charge the stable one. The cell has one defect for about 100 O, and a uniform background cancels any charge. Its O are matched to the perfect film's by the least movement, which also names any vacant site, and a distance from the defect is from the nearest of that site and its H. r²SCAN and LAK are meta-GGAs, and HSE06 is a screened hybrid. A shift is a core electron's binding energy, as XPS sees it, less its element's mean in the perfect cell. An initial-state shift has no hole, and is that of the depth of r²SCAN's 1s level, for the metals too. A shift with the hole comes from the cost in total energy of taking an electron from one atom's O 1s, In 3d, Ga 2p or Zn 2p shell and out of the cell, while the valence electrons relax, without spin, and the atoms and the other core electrons are held. That cost less the 1s level's depth is set against its mean over eight O, or two atoms of that metal, drawn at random from the perfect cell, and the difference is added to the initial-state shift. A defect's cell is aligned with the perfect one on the levels of the half of the atoms that lie furthest from the defect. The atoms described are any hydroxyl's O, the nearest metal to any H on metal and, where electrons are trapped, the nearby metal or pair of metals whose spheres gain most s electrons in r²SCAN. Beside an H, those must also match the metals that hold the electrons in our DFT code. If that leaves no O or no metal, the most changed one is added, which is that within 4 Å whose 1s level the defect moves most, up or down. In, Ga and Zn count as bonded to O within 2.65, 2.35 and 2.5 Å, and to H within 2.45, 2.2 and 2.25, and H to O within 1.3.", "film's_making": "The film is modelled by 6 cubic, periodic and stoichiometric cells of 168 atoms, with no surface and no hydrogen of their own. A learned potential cooled each from a melt, at 10 K/ps from 1,900 to 700 K, at no pressure. 2 more of this film's cells were dropped for beginning to crystallise. r²SCAN relaxed the cells to zero pressure, though a cube keeps a shear stress of about 1 GPa, and aged them: it put a vacancy (neutral, and +2) or a proton at each O, or a hydride beside each metal atom, relaxed, undid that and relaxed again, and kept any form that was over 0.04 eV lower with no O–O or metal–metal bond. A wider search can still find lower ones. A sputtered or ALD film isn't made so, and its structure may differ.", "known_errors": "An initial-state shift can have the wrong sign beside a defect: in our first 450 or so defects, r²SCAN's hole added 0.4 to 1.0 eV at a hydroxyl, and took 0.3 to 1.0 eV from a metal with trapped electrons, 0.2 ± 0.1 from a hydride's metal and 0.1 ± 0.2 from an O beside a vacancy. Beside a charged defect that was alone, with no free carriers, the shifts would be roughly 0.2 eV higher for each positive charge and lower for each negative one, which can be 100% of them, and that isn't added. The few drawn atoms leave the zero of the shifts with a hole unsure by about 0.04 eV, or 8% of a shift of 0.5 eV. In five defects' cells, a cutoff of 600 eV or four k-points moved r²SCAN's shifts by at most 0.01 eV, or 2% of their mean size. Between gases, such shifts were within about 5% of those of PySCF with all electrons, though each metal had only two or three gases. No larger cell was tried, and no second code has repeated a film.", "lab_check": "Against hydroxyls' measured O 1s shifts in eight crystalline hydroxides and oxyhydroxides, r²SCAN's were 14% (0.16 eV) off on average, mostly too small, which passes our bar of 25%. LAK's and HSE06's were 12% off. In amorphous InGaZnO₄, ZnGa₂O₄ and ZnAl₂O₄, seven separations of O 1s from a metal's line, less the same in that metal's own oxide, were 92% (0.23 eV) off in r²SCAN, which misses that bar, though the sources themselves scatter by 0.1 to 0.3 eV. The shifts of metal–metal bonds in GaSe and InSe had the right sign and were 33% too small, but are too few for a test. No shift at a vacancy or a hydride was checked.", "series": "XPS shifts: added H atoms in amorphous In–Ga–Zn oxide (In:Ga:Zn = 5:1:3)", "cell": {"name": "cell 1, site 110", "atoms_with_no_defect": "In40 Ga8 Zn24 O96", "side_Å": 12.89, "film's_density_g/cm³": 6.31}, "charge": "−1", "hydrogen_is": "H on metal", "atoms_within_4_Å_of_the_defect_or_described_below,_by_their_numbers_in_this_cell,_xyz_in_Å": "H 168: 0.00 0.00 0.00; In 5: -1.18 0.33 1.43; In 2: 0.19 -1.82 -0.55; O 158: 1.05 1.31 1.56; O 82: -2.10 1.04 -0.56; O 148: -1.33 -1.88 1.04; In 22: 2.50 0.23 0.43; O 149: 1.34 1.70 -1.37; O 81: -0.36 -0.87 -2.38; O 110: 2.09 -0.96 -1.28; O 85: 1.43 -1.93 1.28; In 12: -0.67 2.34 -1.40; Zn 48: -2.09 0.01 -2.59; In 33: 1.57 0.24 -2.96; O 89: -0.38 -0.50 3.34; O 76: -1.43 2.22 2.58; In 29: -0.16 -2.56 2.69; In 28: 1.41 0.56 3.50; In 32: 0.29 3.38 1.82; O 144: -3.09 -0.29 2.31; O 122: -0.28 -3.79 -1.07; O 147: -0.88 3.89 0.08", "about_this_form": ["This form came from a search for H on metal, which usually isn't the lowest at this charge: in r²SCAN a hydroxyl beside a metal–metal bond is often lower."], "atoms": [{"line": "O 1s of atom 148", "is": "the most changed O within 4 Å", "neighbours_(and_how_many_O_each_metal_has)": "In at 2.12 Å (6 O), In at 2.14 Å (6 O), In at 2.20 Å (5 O), In at 2.25 Å (6 O)", "from_the_defect_Å": 2.53, "in_the_perfect_film": "In at 2.15 Å (5 O), In at 2.16 Å (6 O), In at 2.20 Å (6 O), In at 2.22 Å (6 O)", "moved_from_there_Å": 0.25, "initial-state_shift_in_r²SCAN_eV": -0.69, "of_which_the_change_from_the_perfect_film_eV": -0.45, "shift_with_the_hole_eV": {"r²SCAN": -0.71, "LAK": -0.75, "HSE06": -0.73}}, {"line": "In 3d of atom 5", "is": "the nearest metal to an H on metal", "neighbours": "O at 2.20, 2.23, 2.23, 2.25, 2.30 and 2.44 Å; H at 1.88 Å; nearest metal Zn at 3.08 Å", "from_the_defect_Å": 1.88, "in_the_perfect_film": "O at 2.15, 2.16, 2.19, 2.19, 2.22 and 2.23 Å; nearest metal Zn at 3.10 Å", "moved_from_there_Å": 0.13, "initial-state_shift_in_r²SCAN_eV": 0.03, "of_which_the_change_from_the_perfect_film_eV": 0.16, "shift_with_the_hole_eV": {"r²SCAN": -0.18, "LAK": -0.17, "HSE06": -0.22}}], "other_atoms_within_4_Å": {"columns": "the atom (and its neighbours), its distance from the defect in Å, its initial-state shift in r²SCAN, and the change in that from the perfect film, in eV", "rows": ["In 2 (5 O and 1 H, was 5 O) 1.91 -0.46 -0.22", "O 158 (In4) 2.29 -0.36 -0.45", "O 82 (In3Zn) 2.41 0.03 -0.17", "In 22 (7 O, was 6 O) 2.54 0.32 0.05", "O 149 (In3Zn) 2.56 -0.37 -0.08", "O 81 (In3Zn) 2.56 -0.48 -0.17", "O 110 (In4) 2.63 -0.62 -0.14", "O 85 (In4, was In3) 2.72 -0.49 -0.10", "In 12 (5 O) 2.81 0.08 0.06", "Zn 48 (5 O) 3.33 -0.12 0.03", "In 33 (6 O) 3.35 -0.10 0.06", "O 89 (In3Zn) 3.40 -0.20 -0.05", "O 76 (In3Ga) 3.70 0.25 -0.12", "In 29 (6 O) 3.72 0.04 -0.17", "In 28 (5 O) 3.81 0.45 -0.23", "In 32 (6 O) 3.85 0.10 -0.12", "O 144 (In2Zn2) 3.87 -0.35 -0.17", "O 122 (In2GaZn) 3.95 0.07 -0.01", "O 147 (In3Zn) 3.99 -0.01 0.02"]}, "initial-state_shifts_in_r²SCAN_of_the_cell's_96_O": {"mean_change_from_the_perfect_film_of_the_12_within_4_Å_eV": -0.16, "greatest_eV": {"here": 1.04, "at_the_same_sites_in_the_perfect_film": 1.18}, "number_over_+0.8_eV": {"here": 3, "at_the_same_sites_in_the_perfect_film": 2}}, "rough_addition_to_the_shifts_beside_the_defect_if_it_were_alone,_with_no_background_or_free_carriers,_as_a_point_charge_in_the_film's_calculated_static_permittivity_eV": -0.18, "mean_seconds_for_one_hole_on_16_vCPUs,_with_the_last_two_starting_from_r²SCAN's_orbitals": {"the start in PBEsol": 252, "r²SCAN": 401, "LAK": 524, "HSE06": 2808}, "run_times": ["r²SCAN ground state, with core levels and field gradients, in VASP, 2 runs (168 to 169 atoms): 686 to 720 s each on 16 vCPUs (AMD EPYC, Intel Xeon).", "single points with a core hole in r²SCAN, then LAK, then HSE06, in VASP, 2 runs (169 atoms): 3,762 to 4,212 s each on 16 vCPUs (AMD EPYC, Intel Xeon).", "LAK ground state, with core levels and field gradients, in VASP (169 atoms): 686 s on 16 vCPUs (Intel Xeon).", "HSE06 ground state, with core levels and field gradients, in VASP (169 atoms): 3,046 s on 16 vCPUs (Intel Xeon)."]}